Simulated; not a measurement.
{"formula": "Sr2RuO4", "space_group": "I4/mmm", "property": "vacancy", "of": {"defect": "O vacancy", "site": ["O", "4c", 0, 0.5, 0], "charge": 0}, "method": {"name": "r²SCAN supercell, relaxed in a fixed cell", "program": "dft", "known_error": "In 25 pure metals the vacancy's energy was 0.3 eV from the measured one on average and up to 1.1 eV off, and O's in twelve oxides 0.8 eV and up to 1.9; no alloy or metallic compound was checked, and of magnetic compounds only two oxides, whose O vacancies were 0.3 and 0.9 eV too high."}, "notes": ["It is in a ferromagnetic supercell of 63 atoms that repeats every 10.4 Å.", "In the compound the chemical potential of O is at most its element's, and wherever it is lower, the vacancy costs less by as much.", "An element's sites are numbered in the order in which the structure lists them.", "The remaining notes are on the crystal's structure and ground state.", "Without a U, r²SCAN can turn an insulating oxide or halide with moments into a metal.", "r²SCAN can give a metal moments that are too large, or that the real one lacks, and can choose the wrong order."], "caution": "The crystal's structure or ground state is in some doubt; see the notes after the results.", "structure": {"cell": {"a": 3.89, "c": 12.691}, "sites": [["Sr", "4e", 0, 0, 0.3538], ["Ru", "2a", 0, 0, 0], ["O", "4c", 0, 0.5, 0], ["O", "4e", 0, 0, 0.1618]], "relaxed_in": "r²SCAN", "starting_structure": "a measured one from the Crystallography Open Database"}, "values": {"formation_energy_with_its_atom_put_in_its_element_eV": 3.72, "the_same_with_no_atom_moved_eV": 4.43, "element_as": "O₂ molecules", "change_of_net_moment_muB": 0.9}, "ground_state": {"method": "r²SCAN", "program": "dft", "energy_above_hull_meV_per_atom": 0, "magnetic_order": "ferromagnetic", "kind_of_order_is_decided_in_this_method": false}, "notes_on_the_results": {"notes": ["Of the sites that DFT relaxed, the cheapest is O1.", "Relaxing moves the nearest atoms: 2 Ru by 0.28 Å inwards on average. The distances that shorten by 0.4 Å or more, to under 3.6 Å, are 1 Ru–Ru from 3.89 to 3.33 Å and 1 O–O from 3.89 to 3.37 Å.", "A learned potential (PET-OMat) gave DFT its first guesses, and found no other low minimum by pushing the atoms around this vacancy. Also relaxed: O2, 0.60 eV higher (its largest move is Sr's 0.18 Å).", "The remaining notes are on the crystal's structure and ground state.", "The magnetic order is undecided, since the lowest states are too close to rank with confidence.", "The Ru ions lie on a symmetry axis and, by a rough count from the net moment, may have their d level partly filled, and no run started from a Jahn–Teller distortion that alternates from ion to ion. So r²SCAN could have missed a gap that needs such a distortion, or an order of the orbitals or charges.", "The ground state leaves out spin–orbit coupling, which is strong on Ru, and can change or remove the moments, and with them the order and any gap."]}, "run_times": {"this_property": ["The learned potential PET-OMat, relaxations of a supercell with a vacancy (62 atoms, 2 defect positions): 38 s on 16 vCPUs (AMD EPYC).", "r²SCAN relaxation in a fixed cell, 3 runs (3×3×3 k-mesh, spin-polarised): from 5.2 min (62 atoms, 6 steps) to 8.8 min (63 atoms, 6 steps) on 16 vCPUs, summing to 20 min.", "r²SCAN single point, 4 runs (spin-polarised): from 13 s (7 atoms, 1,728 k-points) to 5.0 min (62 atoms, 192 k-points) on 16 vCPUs (AMD EPYC), summing to 7.6 min.", "r²SCAN single point (7 atoms, 243 k-points, spin-polarised): 6 s on 4 vCPUs (AMD EPYC).", "Together these used 7.4 vCPU-hours.", "Its runs, timed or not, include those on the perfect crystal, but not any shared ones behind its element's energy."]}}